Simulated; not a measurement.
{"formula": "PbTiO3", "space_group": "P4mm", "property": "a dopant's or impurity's charge states, levels and formation energy", "of": {"defect": "interstitial Co"}, "series": ["Guests between the atoms in PbTiO3 (P4mm)", "Co between the atoms in different crystals"], "results": {"r²SCAN": {"method": {"name": "r²SCAN supercell at one k-point, searched from several starting structures in PBEsol, corrected for its size, and set against HSE06's band edges, with the energies of the states that are stable or nearly so from a larger supercell of 115 atoms", "program": "VASP 6.6.1 for the supercells and the alignment of the band edges, and our DFT code for the host's permittivities, gap in HSE06 and competing phases, with our own scripts for the search, the relaxations and the size correction", "known_error": "As it's run here, against 10 measured levels of interstitials (all in Si or Ge), this method was 0.08 eV off on average, or 7% of the gap (18% at worst), where guessing mid-gap is 27% off. Any that it didn't find in the gap (2) count as at its edge. That passed our mark. The tests of the method as it's run here weren't blind: the calculation, and our rules for which values count, were refined after results on those cases had been seen, though nothing was fitted to them. Formation energies were checked only for 8 interstitial 3d metals in Si, and were 0.43 eV (16%) from measured ones on average, and mostly too low.", "formation_energies": "They are VASP's, all lowered by 0.11 eV, which is our DFT code's difference from it on single points at a charge of +2, each with its own elements. That is because VASP's PAW files here are lighter. At a charge of 0 the shifted energy still lies about 0.11 eV below our DFT code's."}, "values": {"host_band_gap_in_HSE06_eV": 3.06, "stable_charges": [3, 2, 1, 0], "transition_levels": [{"charges": "+3/+2", "above_valence_band_eV": 0.74, "below_conduction_band_eV": 2.32}, {"charges": "+2/+1", "above_valence_band_eV": 1.72, "below_conduction_band_eV": 1.34}, {"charges": "+1/0", "above_valence_band_eV": 2.67, "below_conduction_band_eV": 0.39}], "formation_energy_with_fermi_level_at_valence_band_top_eV": {"+5": -1.9, "+4": -2.27, "+3": -2.77, "+2": -2.03, "+1": -0.31, "0": 2.36, "-1": 5.82}, "formation_energy_with_fermi_level_in_mid_gap_eV": 1.02, "growth_for_these_energies": {"favours_the_defect": "most", "chemical_potentials_from_elements_at_0_K_eV": {"Co": 0.0}, "in_equilibrium_with": ["elemental Co"]}, "unpaired_electrons": {"+3": 2, "+2": 1, "+1": 0, "0": 1}, "capture_of_a_carrier": {"charge_before": 1, "captures": "hole", "zero_phonon_line_eV": 1.72, "relaxation_energy_eV": 0.66, "mean_phonon_energy_meV": 36, "huang_rhys_factor": 18.4, "classical_barrier_to_nonradiative_capture_eV": 0.42, "emission_peak_if_radiative_eV": 1.06, "emission_width_at_300_K_eV": 0.47}}, "bader_charges": {"method": "Bader's partition of r²SCAN's density in our DFT code, on VASP's structures and spins, in units of e. They are usually much smaller than formal charges.", "by_the_cell's_charge": {"+3": {"guest": 1.35, "nearest_neighbours": [{"element": "O", "count": 4, "mean_charge": -1.18, "in_the_perfect_crystal": -1.27}]}, "+2": {"guest": 1.07, "nearest_neighbours": [{"element": "O", "count": 4, "mean_charge": -1.22, "in_the_perfect_crystal": -1.27}]}, "+1": {"guest": 0.78, "nearest_neighbours": [{"element": "O", "count": 4, "mean_charge": -1.24, "in_the_perfect_crystal": -1.27}]}, "0": {"guest": 0.6, "nearest_neighbours": [{"element": "O", "count": 4, "mean_charge": -1.27, "in_the_perfect_crystal": -1.27}]}}}, "second_code": {"method": "Our DFT code repeated the stable states in r²SCAN as single points on VASP's structures and spins, with its own PAW files and its own energies of the elements. It then searched each for a lower electronic state, with the spin free and the atoms held. The structures, the band edges, any change in a larger supercell and any hydrogen-like estimate are taken from the first calculation, so those aren't checked.", "levels_above_valence_band": {"(+3/+2)": {"VASP_eV": 0.74, "dft_eV": 0.81, "difference_as_percent_of_the_gap": 2.2}, "(+2/+1)": {"VASP_eV": 1.72, "dft_eV": 1.79, "difference_as_percent_of_the_gap": 2.4}, "(+1/0)": {"VASP_eV": 2.67, "dft_eV": 2.71, "difference_as_percent_of_the_gap": 1.2}}, "formation_energy_from_the_elements_in_mid_gap": {"VASP_eV": 1.14, "dft_eV": 1.02, "difference_as_percent": -9.9}, "search_by_charge": {"+3": "It found no state more than 0.05 eV lower.", "+2": "It found no state more than 0.05 eV lower.", "+1": "It found no state more than 0.05 eV lower.", "0": "It found no state more than 0.05 eV lower."}}, "g0w0": {"method": "Our DFT code ran G₀W₀ from r²SCAN, without spin–orbit coupling, on the host's own cell, with a k-mesh of 4×4×3, and on the defect's closed shells, with the supercell's 60 sites and one k-point. A closed shell's quasiparticle gives the level with the atoms held, and our own code corrects that for the cell's size, taking its charge as a point. VASP's energy of the relaxation that follows is added where an electron leaves, and subtracted where one arrives. A level that takes several electrons at once is the mean of its steps. These levels weren't converged in the cell's size or checked against measurements, and a d or f level can depend strongly on the functional from which G₀W₀ starts.", "host's_gap_eV": 3.33, "levels": {"(+2/+1)": {"r²SCAN's_level_as_percent_of_HSE06's_gap": 56, "doubt": "Our DFT code warned of this quasiparticle, or it mixes several of r²SCAN's orbitals.", "G₀W₀'s_level_above_its_valence_band_eV": 1.95, "as_percent_of_its_gap": 58, "steps": [{"from_charge": 1, "to_charge": 2, "G₀W₀'s_level_with_the_atoms_held_eV": 1.25, "r²SCAN's_relaxation_energy_eV": 0.66, "change_in_a_larger_supercell_eV": 0.04}]}}}}, "HSE06": {"method": {"name": "HSE06 supercell at one k-point, with the atoms relaxed from where r²SCAN left them after a search in PBEsol, and also from where the other hybrid did, and corrected for its size, with r²SCAN's changes of energy in a larger supercell of 115 atoms", "program": "Our DFT code, after the semilocal runs in VASP 6.6.1, with our own scripts for the search, the relaxations and the size correction", "known_error": "As it's run here, against 9 measured levels of interstitials (all in Si or Ge), this method was 0.13 eV off on average, or 12% of the gap (28% at worst), where guessing mid-gap is 26% off. Any that it didn't find in the gap (2) count as at its edge. That missed our pass mark, since it lacked over a fifth of the levels. It gave no value for 1 more. The tests of the method as it's run here weren't blind: the calculation, and our rules for which values count, were refined after results on those cases had been seen, though nothing was fitted to them."}, "values": {"host_band_gap_eV": 3.12, "stable_charges": [3, 2, 1, 0, -1], "transition_levels": [{"charges": "+3/+2", "above_valence_band_eV": 0.8, "below_conduction_band_eV": 2.32}, {"charges": "+2/+1", "above_valence_band_eV": 2.09, "below_conduction_band_eV": 1.03}, {"charges": "+1/0", "above_valence_band_eV": 2.95, "below_conduction_band_eV": 0.17}, {"charges": "0/-1", "above_valence_band_eV": 3.1, "below_conduction_band_eV": 0.02}], "capture_of_a_carrier": {"charge_before": 1, "captures": "hole", "zero_phonon_line_eV": 2.09, "relaxation_energy_eV": 0.71, "mean_phonon_energy_meV": 43, "huang_rhys_factor": 16.7, "classical_barrier_to_nonradiative_capture_eV": 0.66, "emission_peak_if_radiative_eV": 1.37, "emission_width_at_300_K_eV": 0.5}}}, "DD-RSH-CAM": {"method": {"name": "DD-RSH-CAM supercell at one k-point, with the atoms relaxed from where r²SCAN left them after a search in PBEsol, and also from where the other hybrid did, and corrected for its size, with r²SCAN's changes of energy in a larger supercell of 115 atoms", "program": "Our DFT code, after the semilocal runs in VASP 6.6.1, with our own scripts for the search, the relaxations and the size correction", "known_error": "As it's run here, against 9 measured levels of interstitials (all in Si or Ge), this method was 0.23 eV off on average, or 20% of the gap (54% at worst), and mostly too high, where guessing mid-gap is 26% off. Any that it didn't find in the gap (2) count as at its edge. That missed our pass mark, since it lacked over a fifth of the levels. It gave no value for 1 more. The tests of the method as it's run here weren't blind: the calculation, and our rules for which values count, were refined after results on those cases had been seen, though nothing was fitted to them."}, "values": {"host_band_gap_eV": 3.86, "stable_charges": [3, 2, 1, -1], "further_charges_may_be_stable": true, "transition_levels": [{"charges": "+3/+2", "above_valence_band_eV": 0.6, "below_conduction_band_eV": 3.26}, {"charges": "+2/+1", "above_valence_band_eV": 2.82, "below_conduction_band_eV": 1.04}, {"charges": "+1/-1", "above_valence_band_eV": 3.07, "below_conduction_band_eV": 0.79}]}}}, "formation_energy_from_the_elements_in_mid_gap": {"about": "The guest comes from its element at 0 K, and any atom that it replaces returns to its own, so no compound limits their chemical potentials. The Fermi level is in the middle of HSE06's gap, and each method has its own lowest charge there. The elements have r²SCAN's structures and magnetic orders in each method, but for weak moments and moves worth under 0.05 eV, and any change that r²SCAN found in a larger supercell is added in each. Unless it's noted otherwise, the r²SCAN and rev-vdW-DF2 values are VASP's, shifted by our DFT code's difference from it on single points in r²SCAN. The HSE06 value comes from the same code and supercells as its levels, with no dispersion forces. The rev-vdW-DF2 value comes from single points in VASP on r²SCAN's structures and spins, at each charge within 0.5 eV of the lowest in r²SCAN. HSE06's and rev-vdW-DF2's formation energies haven't been checked against measurements. The charge in mid-gap is +2 in r²SCAN, +2 in HSE06, +1 in rev-vdW-DF2. HSE06's value rests on elemental Co, and a hybrid is poorly suited to a magnetic metal.", "r²SCAN": {"program": "VASP, shifted towards our DFT code", "charge": 2, "energy_eV": 1.02}, "HSE06": {"program": "our DFT code", "charge": 2, "energy_eV": 0.42, "by_charge_with_fermi_level_at_valence_band_top_eV": {"+3": -3.49, "+2": -2.7, "+1": -0.61, "0": 2.34, "−1": 5.43}}, "rev-vdW-DF2": {"program": "VASP, shifted towards our DFT code", "charge": 1, "energy_eV": 1.16}, "agreement": {"on_the_sign": "they agree", "spread_eV": 0.74, "spread_as_percent_of_the_mean_size": 85}}, "explaining_quantities": {"about": "These are for the first supercell, and the charges that came out stable, except those whose energy is only an estimate. Each functional relaxes from the last one's structure, and stops once it's predicted to gain under 8 meV more (16 in r²SCAN, after its first step), so distances may be a few hundredths of an Å off its own minimum, or still the last one's. One k-point can split bonds that should be equal, by as much as 6% for a soft centre in a narrow gap, and so a splitting of that size doesn't show a real distortion. A guest's move off its site may be false too. Orbitals are Kohn–Sham ones at the supercell's one k-point, which misses the band edges, and count from that functional's own valence-band top with no correction for the cell's charge, so they aren't transition levels. The nearest atoms needn't all be bonded.", "host_band_edges_on_r²SCAN's_structure_with_the_mean_potentials_aligned": {"r²SCAN": {"valence_band_top_eV": 0.0, "conduction_band_bottom_eV": 2.14}, "HSE06": {"valence_band_top_eV": -0.37, "conduction_band_bottom_eV": 2.69}}, "host_static_permittivity_in_r²SCAN_principal_values": [16.8, 52.2, 52.2], "r²SCAN": {"moments_and_shares": "within VASP's atomic spheres", "by_charge": {"+3": {"nearest_atoms_Å": {"O": [1.81, 1.81, 1.81, 1.81]}, "largest_move_of_a_host_atom_Å": 1.0, "the_cell's_moment_μB": 2, "moment_on_the_guest_μB": 1.69, "highest_filled_orbital": {"eV": -0.4, "percent_on_the_guest": 20}, "lowest_empty_orbital": {"eV": 0.73, "percent_on_the_guest": 80}}, "+2": {"nearest_atoms_Å": {"O": [1.83, 1.83, 1.89, 1.89]}, "largest_move_of_a_host_atom_Å": 0.88, "the_cell's_moment_μB": 1, "moment_on_the_guest_μB": 0.99, "highest_filled_orbital": {"eV": 0.4, "percent_on_the_guest": 81}, "lowest_empty_orbital": {"eV": 1.89, "percent_on_the_guest": 82}}, "+1": {"nearest_atoms_Å": {"O": [1.9, 1.9, 1.9, 1.9]}, "largest_move_of_a_host_atom_Å": 0.74, "the_cell's_moment_μB": 0, "highest_filled_orbital": {"eV": 0.98, "percent_on_the_guest": 74}, "lowest_empty_orbital": {"eV": 2.18, "percent_on_the_guest": 4}}, "0": {"nearest_atoms_Å": {"O": [2.0, 2.01, 2.01, 2.02]}, "largest_move_of_a_host_atom_Å": 0.67, "the_cell's_moment_μB": 1, "moment_on_the_guest_μB": 1.34, "highest_filled_orbital": {"eV": 1.55, "percent_on_the_guest": 61}, "lowest_empty_orbital": {"eV": 2.28, "percent_on_the_guest": 5}}}}, "HSE06": {"moments_and_shares": "Hirshfeld's and Voronoi's, in our DFT code", "by_charge": {"+3": {"nearest_atoms_Å": {"O": [1.8, 1.8, 1.8, 1.8]}, "largest_move_of_a_host_atom_Å": 1.12, "the_cell's_moment_μB": 2, "moment_on_the_guest_μB": 1.78, "highest_filled_orbital": {"eV": -0.52, "percent_on_the_guest": 6}, "lowest_empty_orbital": {"eV": 2.35, "percent_on_the_guest": 75}}, "+2": {"nearest_atoms_Å": {"O": [1.83, 1.83, 1.88, 1.88]}, "largest_move_of_a_host_atom_Å": 0.97, "the_cell's_moment_μB": 1, "moment_on_the_guest_μB": 0.96, "highest_filled_orbital": {"eV": 0.03, "percent_on_the_guest": 41}, "lowest_empty_orbital": {"eV": 3.14, "percent_on_the_guest": 1}}, "+1": {"nearest_atoms_Å": {"O": [1.91, 1.91, 1.91, 1.91]}, "largest_move_of_a_host_atom_Å": 0.79, "the_cell's_moment_μB": 0, "highest_filled_orbital": {"eV": 1.0, "percent_on_the_guest": 56}, "lowest_empty_orbital": {"eV": 3.17, "percent_on_the_guest": 2}}, "0": {"nearest_atoms_Å": {"O": [2.02, 2.03, 2.03, 2.03]}, "largest_move_of_a_host_atom_Å": 0.71, "the_cell's_moment_μB": 1, "moment_on_the_guest_μB": 1.66, "highest_filled_orbital": {"eV": 1.98, "percent_on_the_guest": 41}, "lowest_empty_orbital": {"eV": 3.27, "percent_on_the_guest": 2}}, "-1": {"nearest_atoms_Å": {"O": [1.96, 1.99, 2.0, 2.1]}, "largest_move_of_a_host_atom_Å": 0.75, "the_cell's_moment_μB": 0, "moment_on_the_guest_μB": 1.88, "highest_filled_orbital": {"eV": 2.37, "percent_on_the_guest": 3}, "lowest_empty_orbital": {"eV": 3.31, "percent_on_the_guest": 1}}}}, "DD-RSH-CAM": {"moments_and_shares": "Hirshfeld's and Voronoi's, in our DFT code", "by_charge": {"+3": {"nearest_atoms_Å": {"O": [1.8, 1.81, 1.81, 1.81]}, "largest_move_of_a_host_atom_Å": 1.18, "the_cell's_moment_μB": 2, "moment_on_the_guest_μB": 2.02, "highest_filled_orbital": {"eV": -0.56, "percent_on_the_guest": 2}, "lowest_empty_orbital": {"eV": 3.26, "percent_on_the_guest": 45}}, "+2": {"nearest_atoms_Å": {"O": [1.95, 1.95, 1.95, 1.95]}, "largest_move_of_a_host_atom_Å": 1.14, "the_cell's_moment_μB": 3, "moment_on_the_guest_μB": 2.71, "highest_filled_orbital": {"eV": -0.49, "percent_on_the_guest": 5}, "lowest_empty_orbital": {"eV": 3.75, "percent_on_the_guest": 6}}, "+1": {"nearest_atoms_Å": {"O": [1.95, 1.95, 1.97, 1.97]}, "largest_move_of_a_host_atom_Å": 1.22, "the_cell's_moment_μB": 2, "moment_on_the_guest_μB": 2.69, "highest_filled_orbital": {"eV": 1.29, "percent_on_the_guest": 2}, "lowest_empty_orbital": {"eV": 3.94, "percent_on_the_guest": 4}}, "-1": {"nearest_atoms_Å": {"O": [1.96, 1.99, 1.99, 2.05]}, "largest_move_of_a_host_atom_Å": 0.87, "the_cell's_moment_μB": 0, "moment_on_the_guest_μB": 2.4, "highest_filled_orbital": {"eV": 2.16, "percent_on_the_guest": 26}, "lowest_empty_orbital": {"eV": 3.99, "percent_on_the_guest": 0}}}}}, "structure": {"host": {"relaxed_in": "r²SCAN", "relaxed_by": "our DFT code", "cell": {"a": 3.842, "c": 4.483}, "sites": [["Pb", "1a", 0, 0, 0], ["Ti", "1b", 0.5, 0.5, 0.4515], ["O", "1b", 0.5, 0.5, 0.8398], ["O", "2c", 0.5, 0, 0.3487]], "starting_structure": "a measured one from the Crystallography Open Database"}, "defect_in_r²SCAN": {"supercell_vectors_Å": [[7.685, -3.842, 4.483], [3.842, 7.685, -4.483], [-3.842, 7.685, 4.483]], "the_16_nearest_atoms_from_the_guest_by_charge_Å": {"+3": [["O", 1.81, 0.01, -0.02], ["O", 0.0, 1.81, -0.01], ["O", 0.0, -1.81, -0.02], ["O", -1.81, 0.0, -0.01], ["Pb", 0.01, 0.01, -2.73], ["Ti", -2.01, 1.99, 0.37], ["Ti", -2.0, -2.0, 0.37], ["Ti", 2.0, -2.0, 0.35], ["Ti", 2.01, 2.0, 0.41], ["Pb", -0.01, -0.04, 2.95], ["O", 1.96, 1.95, 2.17], ["O", -1.99, 2.0, 2.13], ["O", -1.98, -2.02, 2.12], ["O", 2.0, -2.02, 2.11], ["O", -1.86, -1.86, -2.5], ["O", 1.89, -1.88, -2.48]], "+2": [["O", 0.0, 1.83, -0.04], ["O", 0.0, -1.83, -0.04], ["O", 1.89, 0.01, -0.04], ["O", -1.89, 0.0, -0.03], ["Pb", -0.01, 0.02, -2.63], ["Ti", 1.98, -1.97, 0.34], ["Ti", -1.98, 1.96, 0.35], ["Ti", 1.98, 1.96, 0.38], ["Ti", -1.98, -1.97, 0.34], ["Pb", -0.02, -0.03, 2.89], ["O", 1.95, 1.94, 2.14], ["O", -1.98, 1.99, 2.1], ["O", 1.98, -2.0, 2.1], ["O", -1.98, -2.01, 2.09], ["O", -1.85, -1.84, -2.53], ["O", 1.88, -1.87, -2.51]], "+1": [["O", 0.0, -1.9, -0.09], ["O", 0.01, 1.9, -0.09], ["O", 1.9, 0.01, -0.1], ["O", -1.9, 0.01, -0.08], ["Pb", 0.0, 0.03, -2.52], ["Ti", 1.94, -1.93, 0.31], ["Ti", -1.94, -1.94, 0.31], ["Ti", -1.94, 1.95, 0.32], ["Ti", 1.94, 1.95, 0.34], ["Pb", -0.02, -0.02, 2.79], ["O", 1.95, 1.94, 2.1], ["O", -1.97, -1.98, 2.07], ["O", -1.97, 1.98, 2.08], ["O", 1.98, -1.97, 2.08], ["O", -1.84, -1.84, -2.57], ["O", 1.87, -1.86, -2.55]], "0": [["O", 0.01, -2.0, -0.18], ["O", 0.01, 2.0, -0.18], ["O", -2.01, 0.01, -0.18], ["O", 2.01, 0.02, -0.19], ["Pb", 0.01, 0.02, -2.55], ["Pb", -0.01, -0.01, 2.7], ["Ti", -1.92, -1.91, 0.21], ["Ti", 1.92, -1.91, 0.22], ["Ti", -1.91, 1.93, 0.21], ["Ti", 1.93, 1.93, 0.24], ["O", -1.97, -1.97, 1.97], ["O", 1.96, 1.95, 2.0], ["O", -1.96, 1.99, 1.98], ["O", 1.98, -1.96, 1.98], ["O", -1.83, -1.83, -2.64], ["O", 1.87, -1.85, -2.63]]}}}, "notes": {"on all the methods": ["Charges from +5 to −1 were calculated, in a supercell of 60 atoms whose images lie 9.7 Å apart. There, at one mean-value k-point, away from Γ, VASP relaxed 112 defect structures with PBEsol, and then, with r²SCAN, the best at each charge that the defect held. A relaxation stops, often at its first step in the second functional, once it is predicted to gain under 4 meV more in the first or 8 meV in the second (16 after its first step), and that gain is counted. One that runs out of steps may have up to 50 meV left. The size correction (after Kumagai and Oba) uses a static permittivity of 17 to 52 by axis. Of the structures in PBEsol, 60 began from random places, at charges of +3, +2, +1, 0 and −1, and two of these came to no usable end. Where PBEsol left other forms near the best there, the lowest few were relaxed in r²SCAN too. Last, six in PBEsol began from the best structure of a nearby charge. That stage found no clearly lower state that is counted.", "Only its likeliest places and some random ones were calculated, so a lower one may have been missed.", "A guest that takes a host atom's site, and leaves that atom between the others, can count as this defect too, but the search often misses such forms. The values aren't compared with those of the two as separate defects, which may cost less.", "Only the nearest neighbours are listed, so longer bonds may be left out.", "Every value leaves out spin–orbit coupling, which in r²SCAN narrows the host's gap by 0.02 eV (1%).", "The host was relaxed with its symmetry kept. On a coarser k-mesh that both codes took, VASP's gap with the supercell's PAW files differs from our DFT code's in HSE06 by −0.065 eV (−2.1%), and in DD-RSH-CAM by −0.062 eV (−1.7%). The conduction-band bottom is set by our DFT code's gap, so depths below it from VASP's cells would change by as much against VASP's own.", "DD-RSH-CAM's share of exact exchange comes from the electronic permittivity in r²SCAN, and wasn't made self-consistent. Fitted to the screening in the random-phase approximation on r²SCAN's bands, its inverse range is 1.40 Å⁻¹.", "The search can still miss a lower structure. In 91 settled defects of a random sample, twelve further random starting structures at each charge that they held lowered the least energy at some Fermi level by over 0.1 eV in 11, in r²SCAN's first supercell. The median of those falls was 0.4 eV (17% of the gap), and the largest 1.9 eV. Counting unstable charges too, 27 of 424 states fell by over 0.1 eV. This record's values include no such further random structures.", "To scale any error here, 0.1 eV is 3.3% of this crystal's gap in HSE06. The tests and other runs of ours that the methods' notes cite mostly used earlier builds of the programs."], "on r²SCAN": ["Aligned by the mean electrostatic potential, HSE06's valence-band top lies 0.37 eV below r²SCAN's, and its conduction-band bottom 0.55 eV above r²SCAN's, whose gap is 2.14 eV with the supercell's settings. Unless it is said below, a deep level stays put while those edges move, so its depth changes by that edge's shift.", "With r²SCAN, VASP also relaxed the states that are stable or nearly so in a larger supercell, of 115 atoms whose images lie 12.2 Å apart, and corrected them likewise. That changed their energies by −0.11 eV at +3, −0.06 eV at +2, −0.02 eV at +1 and 0.00 eV at 0. The results include those changes, while the structures and the relaxation that follows a capture are the first cell's. Any other charge takes the change of the nearest one that was repeated. Counting from the valence-band top, the first cell alone gave (+3/+2) at 0.68 eV; (+2/+1) at 1.68 eV; (+1/0) at 2.65 eV.", "No negative state was found to be stable in the gap (though the crossing (0/−1) lies only 0.40 eV inside the conduction band).", "At a charge of +2, with one unpaired electron and 86% of the atoms' spin on one Co, it has 4 O at 1.83 to 1.89 Å, and one Pb atom has moved 0.9 Å away from it. At a charge of +1, it has 4 O at 1.90 Å, and one Pb atom has moved 0.7 Å away from it. At a charge of 0, with one unpaired electron and 68% of the atoms' spin on one Co, it has 4 O at 2.01 Å.", "At a charge of −1 it or the atoms near it can rearrange, but the best such structure that was found misses being stable by 0.40 eV where it comes nearest: it has 3 O at 1.91 Å.", "At a charge of +1 the defect can capture a hole from the valence-band top, which frees 1.72 eV. The atoms then move, by 2.5 amu^½ Å in mass-weighted distance, and give 0.66 eV to phonons, so the emission peaks at 1.06 eV. Of that relaxation, 0.24 eV is the correction for the cell's size, mostly for the ions' polarisation beyond it. The motion and its forces are only those within the cell. By the forces that set off that motion, the phonons' mean energy is 36 meV, and so the Huang–Rhys factor is 18. That makes the band 0.36 eV wide at half its height in the cold, and 0.47 eV at 300 K. The two states' parabolas cross 0.42 eV up, which is the classical barrier to capture without light. Any error in HSE06's gap passes into these energies. Stiff modes rule the phonons' mean energy, so the Huang–Rhys factor is a lower bound. This isn't the light of a transition within Co's own d or f shells, which wasn't calculated. In our tests of an earlier version of this method in GaN, emission peaks were 0.15 to 0.9 eV too low, or 4 to 26% of its gap.", "Where Co has a partly filled d or f shell, its levels are less sure, since r²SCAN misplaces such a shell.", "With the Fermi level less than 1.02 eV above the valence-band top its energy is below zero, so it would form until it had pushed the Fermi level back.", "At a charge of +4, where it isn't stable, the last carriers may be the band's own, which only so small a cell holds near the defect. The size correction reaches 1.7 eV in the first supercell, so the energy at a charge of +5 is less sure. In such a compound of Pb and Ti, HSE06's gap may be too wide as well as too narrow, and the levels' depths err with it. The edges' error also passes into the formation energies of charged states, and of those with a shallow or localised carrier.", "The chemical potentials rest on energies at 0 K in r²SCAN, by our DFT code, of the elements, the host and any competing phases, each relaxed within its symmetry and searched for lower magnetic states in small cells. Those phases were picked from lists of known and predicted crystals by earlier calculations and learned potentials' estimates, so one may have been missed. Unmeasured cells that seem to be only the host with a little of the guest weren't counted."], "on HSE06": ["Our DFT code then relaxed the perfect cell and eleven of the defect's structures in HSE06, on the same lattice. The perfect cell's atoms moved by up to 0.04 Å, which gained 0.22 eV, and the defect's structures were given the same moves beforehand. The valence-band top and the gap of 3.12 eV are HSE06's by our DFT code for the crystal's own cell, whose atoms were relaxed likewise, but on a k-mesh and with its symmetry kept. That widened the gap by 0.06 eV.", "At each structure's end our DFT code searched for a lower electronic state, with the net spin free. The atoms were held in that search, so it can miss a state that is lower only once they have moved. At a charge of −1 the state that counts is that search's, with opposed moments and no net spin, and lies 0.98 eV below the state with no net spin from which the search began, which is part of its gain on relaxing.", "At a charge of +2 the defect was also relaxed from the structure and spin that it has in DD-RSH-CAM, which gave no clearly lower state that it holds tightly. At a charge of +1 the defect was also relaxed from the structure and spin that it has in DD-RSH-CAM, which gave no clearly lower state that it holds tightly. At a charge of 0 the defect was also relaxed from the structure and spin that it has in DD-RSH-CAM, which gave no clearly lower state that it holds tightly.", "With r²SCAN, VASP also relaxed the states that are stable or nearly so in a larger supercell, of 115 atoms whose images lie 12.2 Å apart, and corrected them likewise. That changed their energies by −0.11 eV at +3, −0.06 eV at +2, −0.02 eV at +1 and 0.00 eV at 0. HSE06 wasn't run in that cell, and its energies at those charges are given the same changes. Any other charge takes the change of the nearest one that was repeated.", "As the Fermi level rises through the gap, the defect's charge goes from +3 to +2, then +1, then 0, then −1. (+3/+2) lies 0.80 eV above the valence-band top and 2.32 eV below the conduction-band bottom. (+2/+1) lies 2.09 eV above the valence-band top and 1.03 eV below the conduction-band bottom. (+1/0) lies 2.95 eV above the valence-band top and 0.17 eV below the conduction-band bottom. (0/−1) lies 3.10 eV above the valence-band top and 0.02 eV below the conduction-band bottom.", "Counting from the valence-band top, the study from r²SCAN's energies, in HSE06's gap of 3.06 eV on r²SCAN's structure, has (+3/+2) at 0.74 eV; (+2/+1) at 1.72 eV; (+1/0) at 2.67 eV.", "At a charge of +3, with two unpaired electrons and 87% of the atoms' spin on one Co, it has 4 O at 1.80 Å, and one Pb atom has moved 1.1 Å away from it. At a charge of +2, with one unpaired electron and 87% of the atoms' spin on one Co, it has 4 O at 1.83 to 1.88 Å, and one Pb atom has moved 1.0 Å away from it. At a charge of +1, it has 4 O at 1.91 Å, and one Pb atom has moved 0.8 Å away from it. At a charge of 0, with one unpaired electron and 64% of the atoms' spin on one Co, it has 4 O at 2.03 Å, and one Pb atom has moved 0.7 Å away from it. At a charge of −1, it has 4 O at 1.96 to 2.10 Å, and one Pb atom has moved 0.8 Å away from it.", "The defect's own relaxation in HSE06 gained 0.15 eV at +5, 0.09 eV at +4, 0.07 eV at +3, 0.04 eV at +2, 0.02 eV at +1, 0.04 eV at 0 and 1.06 eV at −1.", "At a charge of +1 the defect can capture a hole from the valence-band top, which frees 2.09 eV. The atoms then move, by 3.0 amu^½ Å in mass-weighted distance, and give 0.71 eV to phonons, so the emission peaks at 1.37 eV. Of that relaxation, 0.25 eV is the correction for the cell's size, mostly for the ions' polarisation beyond it. The motion and its forces are only those within the cell. By the forces that set off that motion, the phonons' mean energy is 43 meV, and so the Huang–Rhys factor is 17. That makes the band 0.41 eV wide at half its height in the cold, and 0.50 eV at 300 K. The two states' parabolas cross 0.66 eV up, which is the classical barrier to capture without light. Any error in HSE06's gap passes into these energies. Stiff modes rule the phonons' mean energy, so the Huang–Rhys factor is a lower bound. This isn't the light of a transition within Co's own d or f shells, which wasn't calculated. This hybrid's light, as it's calculated here, wasn't checked against measurement.", "Where Co has a partly filled d or f shell, its levels are less sure, since its starting structures and spins come from semilocal functionals, and a hybrid too can misplace such a shell.", "The charge 0 is stable by only 0.07 eV, which is within this method's error, so it may not be stable at all. The level (0/−1) lies so near the conduction-band bottom that the charge −1 may not be stable. In such a compound of Pb and Ti, HSE06's gap may be too wide as well as too narrow, and the levels' depths err with it."], "on DD-RSH-CAM": ["Our DFT code then relaxed the perfect cell and eleven of the defect's structures in DD-RSH-CAM, on the same lattice. The perfect cell's atoms moved by up to 0.05 Å, which gained 0.43 eV, and the defect's structures were given the same moves beforehand. The valence-band top and the gap of 3.86 eV are DD-RSH-CAM's by our DFT code for the crystal's own cell, whose atoms were relaxed likewise, but on a k-mesh and with its symmetry kept. That widened the gap by 0.10 eV. DD-RSH-CAM's share of exact exchange falls from 100% at short range to 17% at long range, which is the inverse of the crystal's electronic permittivity, and is half way between at 0.3 Å. Where a band edge is made of d levels whose shell isn't full, DD-RSH-CAM's gap can be far too wide: by 1 to 3 eV in the monoxides from MnO to NiO (Liu et al., 2020, J. Phys.: Condens. Matter 32, 015502). In our tests it is 0.7 eV too wide in TiO₂, whose shell is empty, and in LiCoO₂, whose cobalt has no moment, it is 6.5 eV where HSE06 gives 4.2.", "At each structure's end our DFT code searched for a lower electronic state, with the net spin free. The atoms were held in that search, so it can miss a state that is lower only once they have moved. At a charge of +5 the state that counts is that search's, with four unpaired electrons, and lies 0.69 eV below the state with no net spin from which the search began, which is part of its gain on relaxing. At a charge of +2 the state that counts is that search's, with three unpaired electrons, and lies 0.73 eV below the state with one unpaired electron from which the search began, which is part of its gain on relaxing. At a charge of −1 the state that counts is that search's, with opposed moments and no net spin, and lies 3.41 eV below the state with no net spin from which the search began, which is part of its gain on relaxing.", "At a charge of +2 the defect was also relaxed from the structure and spin that it has in HSE06, which gave no clearly lower state that it holds tightly. At a charge of +1 the defect was also relaxed from the structure and spin that it has in HSE06, which gave no clearly lower state that it holds tightly. At a charge of 0 the defect was also relaxed from the structure and spin that it has in HSE06, which gave no clearly lower state that it holds tightly.", "With r²SCAN, VASP also relaxed the states that are stable or nearly so in a larger supercell, of 115 atoms whose images lie 12.2 Å apart, and corrected them likewise. That changed their energies by −0.11 eV at +3, −0.06 eV at +2, −0.02 eV at +1 and 0.00 eV at 0. DD-RSH-CAM wasn't run in that cell, and its energies at those charges are given the same changes. Any other charge takes the change of the nearest one that was repeated.", "It takes more than one electron at once, but there the charge 0 lies 0.05 eV higher, so near that a negative U isn't shown.", "Counting from the valence-band top, the study from r²SCAN's energies, in HSE06's gap of 3.1 eV, has (+3/+2) at 0.74 eV; (+2/+1) at 1.72 eV; (+1/0) at 2.67 eV. That puts (+3/+2) 2.32 eV, (+2/+1) 1.34 eV and (+1/0) 0.39 eV below HSE06's conduction-band bottom.", "At a charge of +2, with three unpaired electrons and 90% of the atoms' spin on one Co, it has 4 O at 1.95 Å, and one Pb atom has moved 1.1 Å away from it. At a charge of +1, with two unpaired electrons and 70% of the atoms' spin on one Co, it has 4 O at 1.96 Å, and one Pb atom has moved 1.2 Å away from it. At a charge of −1, it has 4 O at 1.96 to 2.05 Å, and one Pb atom has moved 0.9 Å away from it.", "The defect's own relaxation in DD-RSH-CAM gained 0.97 eV at +5, 0.20 eV at +4, 0.15 eV at +3, 0.87 eV at +2, 0.60 eV at +1, 0.76 eV at 0 and 3.84 eV at −1.", "Of that relaxation, 0.32 eV is the correction for the cell's size, mostly for the ions' polarisation beyond it. The motion and its forces are only those within the cell. By the forces that set off that motion, the phonons' mean energy is 79 meV, and so the Huang–Rhys factor is 13. That makes the band 0.67 eV wide at half its height in the cold, and 0.70 eV at 300 K. The two states' parabolas cross 0.81 eV up, which is the classical barrier to capture without light. Any error in DD-RSH-CAM's gap passes into these energies. Stiff modes rule the phonons' mean energy, so the Huang–Rhys factor is a lower bound. This isn't the light of a transition within Co's own d or f shells, which wasn't calculated. This hybrid's light, as it's calculated here, wasn't checked against measurement.", "Where Co has a partly filled d or f shell, its levels are less sure, since its starting structures and spins come from semilocal functionals, and a hybrid too can misplace such a shell."]}, "run_times": ["HSE06 single point, with a search for lower states, in our DFT code, 2 runs (60 to 61 atoms): 646 to 1,685 s each on 8 vCPUs (Intel Xeon).", "HSE06 relaxation, with a search for lower states, in our DFT code, 12 runs (60 to 61 atoms): 222 to 4,590 s each on 8 vCPUs (AMD EPYC, Intel Xeon).", "HSE06 band edges of the host in our DFT code (5 atoms): 8 s on 16 vCPUs (AMD EPYC).", "HSE06 relaxation of the host's own cell in our DFT code (5 atoms): 46 s on 8 vCPUs (Intel Xeon).", "HSE06 band edges of the host in our DFT code (5 atoms): 23 s on 8 vCPUs (Intel Xeon).", "DD-RSH-CAM single point, with a search for lower states, in our DFT code, 2 runs (60 to 61 atoms): 418 to 4,295 s each on 8 vCPUs (AMD EPYC, Intel Xeon).", "DD-RSH-CAM relaxation, with a search for lower states, in our DFT code, 13 runs (60 to 61 atoms): 459 to 22,485 s each on 8 vCPUs (AMD EPYC, Intel Xeon).", "DD-RSH-CAM band edges of the host in our DFT code (5 atoms): 13 s on 16 vCPUs (AMD EPYC).", "DD-RSH-CAM relaxation of the host's own cell in our DFT code (5 atoms): 74 s on 8 vCPUs (Intel Xeon).", "DD-RSH-CAM band edges of the host in our DFT code (5 atoms): 29 s on 8 vCPUs (AMD EPYC).", "HSE06 single point of a reference in our DFT code (2 atoms): 372 s on 8 vCPUs (AMD EPYC).", "r²SCAN single point, with a search for lower states, in our DFT code, 5 runs (60 to 61 atoms): 53 to 283 s each on 8 vCPUs (Intel Xeon).", "r²SCAN single point of a reference in our DFT code (2 atoms): 17 s on 8 vCPUs (AMD EPYC).", "G₀W₀ of the host in our DFT code (5 atoms): 7 s on 16 vCPUs (AMD EPYC).", "G₀W₀ of a doped supercell in our DFT code (61 atoms): 58 s on 16 vCPUs (AMD EPYC)."]}